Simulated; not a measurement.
{"formula": "Y3Ir3Al", "space_group": "Cmcm", "property": "optical response and colour of a metal", "method": {"name": "r²SCAN", "program": "dft", "known_error": "In our tests on 21 metals, its reflectance near 633 nm missed the measured one by 4 percentage points in the median, but by 19 to 28 in copper, TiN and AuAl₂, and in an earlier test by 38 in VN."}, "notes": ["The spectrum is that of independent particles, without local fields or spin–orbit coupling. The free electrons' damping isn't calculated, but taken as 0.1 eV. The transitions between bands are smeared by 0.1 eV, and their lifetimes, which would smooth peaks and dips, are left out.", "A reflectance is a flat surface's at normal incidence, and the colour is that of its mirror reflection in daylight. They and ε are means over polarisations. The film is free-standing and has that mean ε, and the sunlight is AM1.5G. The sphere is far smaller than the wavelength, and a value for a range is a mean over photon energy.", "The lowest plasmon is taken as the first energy at which ε₁ rises through zero with an ε₂ under 2, or under 5 if that zero is sharp. The strongest peak of energy loss can lie far higher. Over 8 eV ε₁ often grazes zero, so the plasmon can be many eV wide, and another zero could have counted. Its energy hasn't been tested against measurement."], "values": {"unscreened_plasma_energy_of_free_electrons_eV": 2.91, "least_unscreened_plasma_energy_over_polarisations_eV": 2.1, "polarisation_of_plasmon_and_onset": "along a", "lowest_plasmon_eV": 12.91, "interband_onset_eV": null, "reflectance_percent": {"450 nm": 44, "550 nm": 48, "633 nm": 56, "650 nm": 58}, "permittivity_at_633_nm": {"ε1": -3.3, "ε2": 17}, "interband_ε2": {"0.5 eV": 63, "0.75 eV": 48, "1 eV": 36, "1.25 eV": 26, "1.5 eV": 23, "2 eV": 16, "3 eV": 13, "5 eV": 7.7}, "plasmonic_quality_−ε1/ε2_at_633_nm": 0.19, "colour_CIELAB": {"L*": 76, "a*": 4, "b*": 5, "C*": 7}, "sunlight_absorbed_by_an_opaque_piece_percent": 44, "daylight_through_a_10_nm_film_percent": 31, "width_of_hyperbolic_range_eV": 0.0, "absorption_of_a_small_sphere_in_water_um2_per_um3": {"400 to 700 nm": 17, "700 to 1350 nm": 5.0}, "mean_interband_ε2_from_800_to_2500_nm": 38}, "structure": {"cell": {"a": 4.09, "b": 10.282, "c": 13.738}, "sites": [["Y", "4c", 0, 0.0137, 0.25], ["Y", "8f", 0, 0.2949, 0.106], ["Ir", "4c", 0, 0.7285, 0.25], ["Ir", "8f", 0, 0.4154, 0.5878], ["Al", "4a", 0, 0, 0]], "relaxed_in": "r²SCAN", "starting_structure": "a calculated one from the Alexandria database"}, "ground_state": {"method": "r²SCAN", "program": "dft", "energy_above_hull_meV_per_atom": 4, "magnetic_order": "none"}, "notes_on_the_results": {"notes": ["The free electrons' plasma energy is 2.91 eV (3.9 along a, 2.1 along b and 2.3 along c). The plasmon is given for light polarised along a, where the crystal conducts best. That polarisation's ε₁ first rises through zero at 2.58 eV, but with an ε₂ of 9.9 that is too damped to count as a plasmon. The lowest zero that is sharp, or has little loss, is the plasmon at 12.91 eV.", "For light polarised along a, the ε₂ of the transitions between bands is already over 1 at 0.3 eV, the lowest energy that is looked at, so no onset is given. A clear window, in which it stays under 1 just above the plasmon, is looked for only where the plasmon lies under 5 eV.", "At 633 nm, by axis, ε is −7.5 + 13i along a, −0.12 + 16i along b and −2.2 + 22i along c. Depending on the polarisation, it reflects 61% along a, 50% along b and 57% along c, a contrast of 11 points.", "The absorption of a small sphere of it in water has no strong, clear peak between 0.5 and 5 eV, but rises to 61 μm² per μm³ by 5 eV. The sphere's plasmon needs ε₁ near −3.5 and a small ε₂.", "From 0.3 eV, the lowest energy that is looked at, to 1.83 eV, ε₁ is negative for one polarisation and positive for another, and that is the widest of several such stretches. But to count as hyperbolic it has to be larger in size than ε₂ in both, and no such range is 0.05 eV wide. Within that stretch it comes nearest at 1.48 eV, where ε is −11 + 22i along a, 6.9 + 22i along b and 5.9 + 28i along c."]}, "run_times": {"this_property": ["r²SCAN single point with independent-particle optics (14 atoms, 288 k-points, 144-point k-mesh for the optics, 233 bands, k·p interpolation between the k-points): 89 s on 16 vCPUs (AMD EPYC)."]}}